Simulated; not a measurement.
{"formula": "Cr2Ni9Sb", "space_group": "P4/mmm", "property": "magnetocrystalline anisotropy and orbital moments", "method": {"name": "r²SCAN with spin–orbit coupling, in the projected form, by second variation, summed by tetrahedra", "program": "dft", "known_error": "On 20 ferromagnetic metals in our tests, given their measured structures and orders, it had the measured easy direction for 16 and the anisotropy constant within a factor of two for 10, but another order can reverse its sign. r²SCAN has no unique form for spins that can tilt. On 60 random magnets with small cells, in the DFT code but with smearing, older PAW data and coarser k-meshes, the spin–orbit part in its multicollinear form, which we trust less, differed from the projected form's by a median of 21%, and had the other sign for 6. In the projected form, second variation came within 10% of self-consistent runs for 56 of the 58 of those that had both."}, "notes": ["The anisotropy field is 2K/M, the magnetic hardness is √(K/μ₀M²), and the bound on the energy product is for a coercivity as large as that field.", "The anisotropy is for 0 K, and includes the dipolar energy. We haven't tested the orbital moments against measurements.", "An element's sites are numbered as they come in the structure.", "The remaining notes are on the crystal's structure and ground state.", "r²SCAN puts the magnetic metals Cr, Fe and Co too low in energy beside many of their compounds, so one that has been made can seem unstable, most of all where that element is among its competing phases.", "r²SCAN can give a metal moments that are too large, or that the real one lacks, and can choose the wrong order."], "structure": {"cell": {"a": 3.595, "c": 10.692}, "sites": [["Cr", "2g", 0, 0, 0.3399], ["Ni", "1c", 0.5, 0.5, 0], ["Ni", "2e", 0, 0.5, 0.5], ["Ni", "2h", 0.5, 0.5, 0.3379], ["Ni", "4i", 0, 0.5, 0.1766], ["Sb", "1a", 0, 0, 0]], "relaxed_in": "r²SCAN", "starting_structure": "a calculated one from the Alexandria database"}, "values": {"anisotropy_constant_MJ_per_m3": 0.47, "anisotropy_energy_meV_per_magnetic_atom": 0.2, "easy_axis": "c", "direction_is_clear_of_the_k_point_error": true, "anisotropy_field_T": 2.8, "magnetic_hardness_parameter": 1.81, "bound_on_the_energy_product_kJ_per_m3": 36, "spin_magnetisation_T": 0.42, "orbital_moments_μB": {"spins along c": {"Cr": 0.009, "Ni1": 0.004, "Ni2": 0.027, "Ni3": 0.024, "Ni4": -0.004}, "spins along a": {"Cr": 0.006, "Ni1": 0.012, "Ni2": 0.026, "Ni3": 0.022, "Ni4": -0.005}}}, "ground_state": {"method": "r²SCAN", "program": "dft", "energy_above_hull_meV_per_atom": 33, "magnetic_order": "ferromagnetic"}, "notes_on_the_results": {"notes": ["Spin–orbit coupling is added to the collinear state by second variation. In r²SCAN the spin moments within atomic spheres are Cr 2.59, Ni1 0.12, Ni2 −0.19, Ni3 −0.18, Ni4 0.03 μB.", "The easy axis is c. Spins at right angles to it, along a, cost 0.202 meV per magnetic atom more, so K = 0.47 MJ/m³, to within about 0.04 from the k-points and how they are summed.", "In meV per magnetic atom, the energy along a less that along c is made of +0.186 from spin–orbit coupling in second variation with smearing, +0.024 from removing the smearing and −0.009 from the dipolar fields between the atoms (without a sample's shape). Half the change in each element's spin–orbit energy is Cr −0.033, Ni +0.137, Sb +0.085. That splits what two elements cause together equally between them, and would add up to the first part if second order were exact.", "Orbital moments are means over a site's atoms, projected on orthogonalised (Löwdin) atomic orbitals, in second variation, and positive where parallel to the atom's spin.", "The dipolar part is summed over the spin density of the run without spin–orbit coupling. It leaves out each atom's field on itself, taking an atom to be all the points that lie nearest to it.", "In its projected form, r²SCAN sees the spin density only along the direction that is being tested, so a tilt of the spins away from that direction has no exchange field.", "The finest k-mesh has 2,304 points. The directions' energies are summed on it by tetrahedra, which have no smearing but converge more slowly with the k-mesh. The density, the spin and orbital moments and the elements' shares have a Gaussian smearing of 0.1 eV. The PAW data and the cutoff, of 528 eV, are the defaults of the DFT code."]}, "run_times": {"this_property": ["r²SCAN single point (12 atoms, 288 k-points, spin-polarised): 40 s on 4 vCPUs (Intel Xeon).", "NumPy and SciPy, dipolar sum over the spin density: 18 s on 4 vCPUs (Intel Xeon).", "r²SCAN single point with force-theorem magnetic anisotropy, continued from the converged state (12 atoms, 288 k-points, 2,304-point k-mesh for the non-self-consistent bands, spin-polarised): 6.5 min on 4 vCPUs (Intel Xeon).", "Together these used 30 vCPU-minutes."]}}